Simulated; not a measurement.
{"formula": "Cu2V3(P5TeO20)(PO4)", "space_group": "P1", "property": "magnetic ground state among collinear orders", "method": {"name": "r²SCAN+U (U = 1 eV on V)", "program": "dft", "known_error": "On oxides and halides with a U in our tests, it told rightly whether a magnet has a net moment or is an antiferromagnet in 158 of 184, missed measured ordered moments by 0.3 μB on average, and gave an order to 10 of 11 that really have none. Its competing phases and elements may have used any of our builds. Put on one zero, their energies agreed within 0.13 meV per atom in nine of ten, but about one magnetic run in fifty ended in another state."}, "notes": ["The moments are spins alone, and a site's is that within a sphere whose radius is about 0.4 of its atom's shortest bond.", "A label such as Cu2 counts that element's sites, in the structure's order.", "The values with spin–orbit coupling rest on a further run, with no atom moved and the spins started along c. All the others leave it out.", "r²SCAN binds monovalent Cu in oxides too weakly against divalent Cu and the metal, by about 0.1 eV for each Cu atom in our test against measurement. So it makes Cu₂O unstable against CuO and Cu, though the real one is stable.", "With a U, an order of the d orbitals can distort a crystal far more than it really does."], "caution": "Some of these results are doubtful; see the notes after them.", "structure": {"cell": {"a": 8.363, "b": 8.368, "c": 8.422, "alpha": 117.81, "beta": 118.77, "gamma": 91.29}, "sites": [["Cu", "1a", 0, 0, 0], ["Cu", "1a", 0.4949, 0.4356, 0.9914], ["V", "1a", 0.139, 0.7688, 0.6829], ["V", "1a", 0.3401, 0.5864, 0.2589], ["V", "1a", 0.8407, 0.0876, 0.2868], ["P", "1a", 0.0643, 0.1746, 0.7818], ["P", "1a", 0.2405, 0.3923, 0.5032], ["P", "1a", 0.408, 0.9152, 0.1807], ["P", "1a", 0.5502, 0.9416, 0.7701], ["P", "1a", 0.7379, 0.4824, 0.4593], ["P", "1a", 0.9403, 0.6651, 0.1973], ["O", "1a", 0.0136, 0.644, 0.3895], ["O", "1a", 0.0853, 0.6255, 0.1343], ["O", "1a", 0.088, 0.1938, 0.3412], ["O", "1a", 0.1213, 0.9967, 0.6958], ["O", "1a", 0.1892, 0.5327, 0.6528], ["O", "1a", 0.2197, 0.9088, 0.9981], ["O", "1a", 0.2503, 0.351, 0.9591], ["O", "1a", 0.2929, 0.4503, 0.3866], ["O", "1a", 0.3947, 0.8543, 0.7784], ["O", "1a", 0.4021, 0.7193, 0.1428], ["O", "1a", 0.41, 0.0521, 0.3868], ["O", "1a", 0.4235, 0.3707, 0.6798], ["O", "1a", 0.5209, 0.8126, 0.5523], ["O", "1a", 0.5377, 0.1383, 0.8002], ["O", "1a", 0.5756, 0.5135, 0.2913], ["O", "1a", 0.5836, 0.9988, 0.202], ["O", "1a", 0.6582, 0.4338, 0.5679], ["O", "1a", 0.7404, 0.504, 0.0153], ["O", "1a", 0.7471, 0.9708, 0.9605], ["O", "1a", 0.7969, 0.3287, 0.3336], ["O", "1a", 0.9015, 0.6755, 0.6392], ["O", "1a", 0.9086, 0.8535, 0.2394], ["O", "1a", 0.9339, 0.1985, 0.5971], ["O", "1a", 0.9599, 0.1579, 0.8838], ["Te", "1a", 0.6317, 0.2648, 0.6778]], "relaxed_in": "r²SCAN+U (U = 1 eV on V)", "starting_structure": "a calculated one from the Materials Project"}, "values": {"magnetic_order": "ferrimagnetic", "kind_of_order_is_decided_in_this_method": true, "net_moment_μB_per_formula_unit": 3.0, "magnetisation_T": 0.081, "site_moments_μB": {"Cu2": -0.63, "Cu1": -0.58, "V2": 1.47, "V1": 0.8, "V3": 1.39, "O18": -0.04, "O24": -0.07, "O7": -0.06, "O15": -0.06, "O19": -0.05}, "with_spin_orbit": {"sizes_of_spin_moments_μB": {"Cu": 0.6, "V": {"from": 0.8, "to": 1.47}}, "net_spin_moment_μB_per_formula_unit": 3.0}, "without_it_on_the_same_k_points": {"sizes_of_spin_moments_μB": {"Cu": 0.61, "V": {"from": 0.8, "to": 1.47}}, "net_spin_moment_μB_per_formula_unit": 3.0}, "list_of_orders": [{"order": "the ground state's order (spins opposed in all of the Cu2–V2 pairs at 2.92 Å, all of the Cu1–V3 pairs at 3.10 Å and all of the Cu1–V1 pairs at 3.23 Å)", "energy_meV_per_magnetic_atom": -30}, {"order": "spins opposed in all of the Cu2–V2 pairs at 2.92 Å, all of the Cu1–V3 pairs at 3.10 Å, none of the Cu1–V1 pairs at 3.23 Å and none of the V1–V2 pairs at 4.33 Å", "energy_meV_per_magnetic_atom": -25}, {"order": "spins opposed in all of the Cu2–V2 pairs at 2.92 Å, all of the Cu1–V3 pairs at 3.10 Å, none of the Cu1–V1 pairs at 3.23 Å and all of the V1–V2 pairs at 4.33 Å", "energy_meV_per_magnetic_atom": -25}, {"order": "parallel spins", "energy_meV_per_magnetic_atom": 0}]}, "ground_state": {"method": "r²SCAN+U", "program": "dft", "energy_above_hull_meV_per_atom": 41}, "notes_on_the_results": {"notes": ["By their coarse meshes of k-points, the list's energies can be several meV off.", "The crystal's relaxation moved far from the starting structure.", "The crystal's relaxation began in space group R3 with 36 atoms in the primitive cell, and didn't keep that symmetry.", "Spins are opposed in all of the Cu2–V2 pairs at 2.93 Å and in all of the Cu1–V3 pairs at 3.10 Å.", "This is the lowest state found from 83 collinear starts. The list's distances and energies, per Cu or V atom, are from rougher runs with fewer k-points, on one structure close to the final one. With the two compared states relaxed and with the full k-points, the lowest of them no longer lies lower. Some spins of a parallel start turned over by themselves, so there is no relaxed parallel state to compare with. The list leaves out further states, from −16.3 up.", "The electrons with a U may settle in several states, and this is the lowest that a search found in this cell. The orbitals with a U have less symmetry than the starting structure, and the atoms were free to follow. A run that starts from free atoms' orbitals, with high parallel spins, ends instead in another metallic state. That lies 7 meV per atom above the lowest state that a search of the orbitals finds, with both on a starting guess that a learned potential had relaxed and DFT hadn't.", "The ground state's band edges weren't searched for again with spin–orbit coupling, so its gap with that may be too wide.", "The crystal has moments on Cu, which has no U, and in our tests on such compounds so narrow a gap in r²SCAN+U was typically a seventh of HSE06's."]}}